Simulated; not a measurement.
{"subject": "a clean grain boundary", "material": "Ir (fcc)", "boundary": "Σ13 (320)[001] symmetric tilt boundary", "method": "Plane-wave PAW DFT in our DFT code, at 0 K, without vibrations or spin–orbit coupling. The cell is a periodic bicrystal of 48 atoms, with two equivalent boundaries about 13 Å apart. r²SCAN relaxed its atoms (to 0.01 eV/Å, from a shaken start in place of the program's test for saddles) and its third vector, with the other two held at r²SCAN's bulk lattice. The boundary's energy is the bicrystal's excess over the perfect crystal, on the same k-points in the plane. The work of separation is the energy to part one boundary into two faces in the same repeat, so it has no plastic work and no larger reconstruction. The faces are as the cut leaves them, and may keep part of the boundary. r²SCAN relaxed the faces on a coarser mesh, and their energy is on the bicrystal's. The values in PBEsol and RPBE are single points on r²SCAN's structures, scaled evenly to each method's own bulk volume. The bicrystal's mesh has 130 k-points, a Gaussian smearing of 0.15 eV is extrapolated to none, and the smooth cutoff's middle is 570 eV in r²SCAN, 450 eV in PBEsol and 450 eV in RPBE. The search for lower electronic states was on for these energies.", "search": "Potentials only proposed the structures. 1,411 trials, many with annealing, varied the grains' slide and the boundary's number of atoms, in repeats of up to 2 coincidence cells. Most ran on the learned potential NEP89, and the learned potential PET-MAD ranked the best. The first two searches, which were independent, ended on the same energy. r²SCAN relaxed 3 candidates, and this is the lowest that ended soundly, or the simplest within 0.003 J/m² plus 0.7% of it. The cut is the weakest that the potential found among 25 flat and wavy ones.", "lab_check": "This sort missed its lab check, of clean boundaries in metals. The median of three of our higher-energy boundaries stood for a polycrystal. The energies were measured hot, and ours are at 0 K. Works of separation are unchecked.", "our_tests": "These are of samples from all our crystals. Of 62 boundaries searched again, about three times as long and from other seeds, 4 fell by 3 to 5% in energy and no other by over 1%. In 30, grains 1.7 times as thick changed the energy by 1.3% on average (at most 6.5%), and the excess volume by 0.03 Å (10% of its mean). Relaxing 13 again, with no symmetry and the program's own tolerances and test for saddles, left 12 within 0.5%, while one grain of the other transformed. On six, VASP's r²SCAN was within 3% of our DFT code's in the work of separation, and in the energy within 4%, or 0.003 J/m² for a twin of 0.02.", "geometry": {"relation": "The upper grain is the lower one turned by 180° about the boundary's normal.", "disorientation_deg": 22.6, "lower_grain's_directions": {"x": "[001]", "y": "[2-30]"}, "r²SCAN_lattice_constants_A": [3.845, 3.845, 3.845], "in_series": ["symmetric tilt about [001], at 67.4° (the tilt angle, which is 0° on (100))"]}, "boundary_energy_J_m2": {"r²SCAN": 1.956, "PBEsol": 2.071, "RPBE": 1.771}, "work_of_separation_J_m2": {"r²SCAN": 4.58, "PBEsol": 4.92, "RPBE": 3.72}, "agreement": "The methods agree on the sign of the boundary's energy, and span 15% of r²SCAN's value. The methods agree on the sign of the work of separation, and span 26% of r²SCAN's value.", "r²SCAN_form": {"about": "A bond joins atoms within 3.28 Å. An atom is disturbed if its nearest shells, of twelve or more atoms, lie, as a root mean square, over a tenth of the shortest bond from their places in either grain. A hole's radius is the distance from its middle to the nearest nucleus. Counts are for one boundary.", "excess_volume_A3_per_A2": 0.36, "repeat_in_coincidence_cells": 1, "repeat's_area_A2": 26.7, "the_boundary's_plane_is": "a mirror", "disturbed_atoms_per_nm2": 22.5, "net_bonds_missing_per_nm2": 11.3, "bonds_cut_in_separation_per_nm2": 48.8, "shortest_distances_A": {"bicrystal": {"Ir–Ir": 2.4}, "bulk": {"Ir–Ir": 2.72}}, "roomiest_hole's_radius_A": {"bicrystal": 2.21, "bulk": 1.92}}, "r²SCAN_sites": {"about": "The 7 most disturbed of the boundary's unlike sites, and then the bulk's.", "columns": ["element", "height_over_the_boundary_A", "in_each_repeat", "bonds", "shortest_bond_A", "mean_bond_A", "voronoi_volume_A3", "bader_charge_e"], "rows": [["Ir", 0.0, 1, 13, 2.83, 2.93, 17.6, 0.03], ["Ir", 1.2, 2, 10, 2.4, 2.65, 14.4, -0.03], ["Ir", 0.0, 1, 11, 2.65, 2.71, 14.9, -0.03], ["Ir", 1.98, 2, 11, 2.63, 2.76, 15.8, -0.02], ["Ir", 1.43, 2, 12, 2.63, 2.77, 15.0, -0.01], ["Ir", 3.09, 2, 12, 2.69, 2.76, 14.7, 0.0], ["Ir", 2.62, 2, 12, 2.62, 2.71, 14.1, 0.02], ["Ir", "bulk", null, 12, 2.72, 2.72, 14.2, 0.0]]}, "r²SCAN_other_forms": [{"repeat_in_coincidence_cells": 2, "boundary_energy_J_m2": 1.953, "excess_volume_A3_per_A2": 0.38}, {"repeat_in_coincidence_cells": 2, "boundary_energy_J_m2": 1.974, "excess_volume_A3_per_A2": 0.43}], "r²SCAN_structure": {"about": "The relaxed bicrystal, in Cartesian Å. One boundary lies at z = 13.16, and the other at about 0.", "cell": [[3.845, 0.0, 0.0], [-1.922, 6.932, 0.0], [0.0, 0.0, 26.32]], "atoms": ["Ir 2.88 0.62 0.00", "Ir 0.96 4.72 0.00", "Ir 2.88 3.20 1.20", "Ir -0.96 5.93 1.43", "Ir 0.96 1.56 1.98", "Ir 0.96 4.28 2.62", "Ir 2.88 0.00 3.09", "Ir 2.88 2.63 3.70", "Ir -0.96 5.34 4.16", "Ir 0.96 1.06 4.72", "Ir 0.96 3.72 5.25", "Ir 0.96 6.40 5.78", "Ir 2.88 2.13 6.35", "Ir -0.96 4.80 6.81", "Ir 0.96 0.53 7.38", "Ir 0.96 3.21 7.91", "Ir 0.96 5.88 8.44", "Ir 2.88 1.59 9.00", "Ir -0.96 4.30 9.46", "Ir -0.96 6.93 10.07", "Ir 0.96 2.65 10.54", "Ir 0.96 5.37 11.18", "Ir 2.88 1.01 11.73", "Ir -0.96 3.73 11.96", "Ir -0.96 6.31 13.16", "Ir 0.96 2.21 13.16", "Ir -0.96 3.73 14.36", "Ir 2.88 1.01 14.59", "Ir 0.96 5.37 15.14", "Ir 0.96 2.65 15.78", "Ir -0.96 6.93 16.25", "Ir -0.96 4.30 16.86", "Ir 2.88 1.59 17.32", "Ir 0.96 5.88 17.88", "Ir 0.96 3.21 18.41", "Ir 0.96 0.53 18.94", "Ir -0.96 4.80 19.51", "Ir 2.88 2.13 19.97", "Ir 0.96 6.40 20.54", "Ir 0.96 3.72 21.07", "Ir 0.96 1.06 21.60", "Ir -0.96 5.34 22.16", "Ir 2.88 2.63 22.62", "Ir 2.88 0.00 23.23", "Ir 0.96 4.28 23.70", "Ir 0.96 1.56 24.34", "Ir -0.96 5.93 24.89", "Ir 2.88 3.20 25.12"]}, "run_times": ["search for the boundary's low forms, on the learned potential NEP89 (in LAMMPS) and the learned potential PET-MAD, 2 runs: 344 to 375 s each on 16 vCPUs (AMD EPYC, Intel Xeon).", "r²SCAN relaxation of the bulk, in our DFT code (1 atoms): 14 s on 16 vCPUs (AMD EPYC).", "r²SCAN relaxation of one form of the boundary, with single points of it and of the perfect crystal, in our DFT code, 3 runs (48 to 90 atoms): 179 to 539 s each on 16 vCPUs (AMD EPYC).", "r²SCAN single points of the bicrystal and the perfect crystal, in our DFT code (48 atoms): 871 s on 16 vCPUs (AMD EPYC).", "search for the weakest cut, on the learned potential PET-MAD (48 atoms): 33 s on 16 vCPUs (AMD EPYC).", "r²SCAN relaxation and single point of the cleaved cell, in our DFT code (48 atoms): 705 s on 16 vCPUs (AMD EPYC).", "PBEsol relaxation of the bulk, in our DFT code (1 atoms): 16 s on 16 vCPUs (AMD EPYC).", "PBEsol single points of the bicrystal and the perfect crystal, in our DFT code (48 atoms): 295 s on 16 vCPUs (AMD EPYC).", "PBEsol single point of the cleaved cell, in our DFT code (48 atoms): 301 s on 16 vCPUs (AMD EPYC).", "RPBE relaxation of the bulk, in our DFT code (1 atoms): 12 s on 16 vCPUs (AMD EPYC).", "RPBE single points of the bicrystal and the perfect crystal, in our DFT code (48 atoms): 294 s on 16 vCPUs (AMD EPYC).", "RPBE single point of the cleaved cell, in our DFT code (48 atoms): 229 s on 16 vCPUs (AMD EPYC).", "r²SCAN single points of the bicrystal and the perfect crystal, in our DFT code, in which at least one calculation stopped for want of memory, 2 runs: 769 to 928 s each on 16 vCPUs (AMD EPYC).", "r²SCAN single points of the bicrystal and the perfect crystal, in our DFT code, 2 runs (88 to 90 atoms): 932 to 934 s each on 32 vCPUs (AMD EPYC)."]}